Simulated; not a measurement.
{"formula": "BiSBr", "space_group": "Pnma", "property": "an insulator's band gap by Slater's half-occupation idea, a semilocal stand-in for GW", "method": {"name": "the DFT-1/2 method, starting from the crystal as relaxed in r²SCAN+rVV10", "program": "VASP 6.6.1; Quantum ESPRESSO 7.5 for the free atoms' tabulated potentials", "run_in": "PBEsol-1/2", "in_general": "Ferreira, Marques and Teles's method (2008) adds to PBEsol the change in an atom's potential on losing half an electron, cut off to give the widest gap. It is self-consistent, without spin–orbit coupling. Against Tran and Blaha's measured gaps (2017), ours average 0.3 eV too wide for 32 semiconductors (at worst 1.0), and too narrow for five wide-gap oxides (0.5), seven wide-gap halides (1.0), and copper(I) oxide and halides (0.9). Quantum ESPRESSO's atomic code gives that change in the potential, and VASP the levels. Our own scripts trim the change, add it to the PAW data, choose the shells and radii, and find the band edges.", "caveats": ["Its base functional and its rule for d shells were kept here partly because the alternatives overshot measured gaps further, and this crystal may have been among those compared."]}, "caution": "Some of these results are doubtful; see the notes after them.", "structure": {"cell": {"a": 8.23, "b": 4.06, "c": 9.821}, "sites": [["Bi", "4c", 0.1366, 0.25, 0.132], ["S", "4c", 0.3344, 0.25, 0.4483], ["Br", "4c", 0.0106, 0.25, 0.6742]], "relaxed_in": "r²SCAN+rVV10", "starting_structure": "a calculated one from the Materials Project"}, "values": {"band_gap_in_PBEsol-1/2_in_eV": 3.09, "excess_of_the_least_direct_gap_over_the_band_gap_in_PBEsol-1/2_in_eV": 0.05}, "notes_on_the_results": {"notes": ["Band gap in PBEsol-1/2, by VASP, on the structure that r²SCAN+rVV10 gave: 3.09 eV, indirect, from a point near k = (0, 0.19, 0) to a point near k = (0.19, 0, 0.29). The least direct gap is 3.15 eV, at Γ. Here k is in the reciprocal axes of the conventional cell.", "In plain PBEsol, the valence top's projection on the atoms' orbitals is 59% S p and 24% Br p. Br 4p came to hold a quarter of it once another shell had been corrected. Half an electron was taken from each of S 3p and Br 4p.", "The radii were scanned on a coarser k-mesh, where plain PBEsol gives a gap of 1.86 eV. With S 3p's potential cut off at 1.65, 1.93 and 2.26 Å, the gap is 2.98, 3.10 and 2.96 eV, against 1.94 without it, so 1.92 Å was taken, at the peak of a curve through those. With Br 4p's potential cut off at 1.46, 1.70 and 1.99 Å, the gap is 2.98, 3.10 and 3.04 eV, against 2.36 without it, so 1.75 Å was taken, at the peak of a curve through those.", "With the correction, Bi 6s holds 17% of the top on that mesh, short of the quarter from which a shell is corrected. Correcting it too would give 3.21 eV there, in place of 3.10. That threshold is only a convention, and a like crystal may fall on its other side.", "With the correction, the projection is 56% S p, 19% Br p and 17% Bi s at the valence top, and 71% Bi p at the conduction bottom. The tin and lead chalcogenides that we tested have such a top too, and their gaps came out too wide by about 0.6 eV or more, partly for want of spin–orbit coupling.", "Band gap in r²SCAN+rVV10 itself, by our DFT code in the ground state: 2.27 eV, indirect, from a point near k = (0, 0.19, 0) to a point near k = (0.22, 0, 0.36)."], "on_the_method": {"caveats": ["With the correction, the projection is 56% S p, 19% Br p and 17% Bi s at the valence top, and 71% Bi p at the conduction bottom. The tin and lead chalcogenides that we tested have such a top too, and their gaps came out too wide by about 0.6 eV or more, partly for want of spin–orbit coupling."]}}, "run_times": {"this_calculation": ["VASP, PBEsol-1/2 ground state and band-edge search, with the coarser runs that choose the correction (12 atoms, 36 k-points): 11 min on 16 vCPUs (AMD EPYC)."]}}